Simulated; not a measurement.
{"formula": "AgVF5", "space_group": "C2/c", "property": "a calculation that gave no result", "of": {"calculation": "magnetocrystalline anisotropy", "settings": {"functional": "r2SCAN", "self-consistent": false}}, "method": {"name": "magnetocrystalline anisotropy, for the crystal as relaxed in r²SCAN+U (U = 1 eV on V)", "program": "dft"}, "notes": ["The remaining notes are on the crystal's structure and ground state.", "In our tests on five chlorides and bromides, the gap in r²SCAN with a U was up to 1.5 eV too narrow. We have tested no fluoride, whose gap may be several eV too narrow.", "r²SCAN+U can choose the wrong magnetic order, or give one to a crystal that really has none.", "A U can give moments to a compound with one d electron that really has none, as it does the metal SrVO₃, and VO₂, whose ions really pair."], "caution": "The crystal's structure or ground state is in some doubt; see the notes after the results.", "structure": {"cell": {"a": 8.879, "b": 6.523, "c": 7.658, "beta": 112.26}, "sites": [["Ag", "4e", 0, 0.5201, 0.25], ["V", "4a", 0, 0, 0], ["F", "4e", 0, 0.9609, 0.25], ["F", "8f", 0.0529, 0.2764, 0.5018], ["F", "8f", 0.2089, 0.0678, 0.0999]], "relaxed_in": "r²SCAN+U (U = 1 eV on V)", "starting_structure": "a calculated one from the Open Quantum Materials Database"}, "ground_state": {"method": "r²SCAN+U", "program": "dft", "energy_above_hull_meV_per_atom": 0, "magnetic_order": "antiferromagnetic", "kind_of_order_is_decided_in_this_method": false}, "notes_on_the_results": {"notes": ["The anisotropy is not settled, since second variation couldn't be solved, and self-consistent runs alone aren't made for an order of so low a symmetry. The finest k-mesh has 75 points, with a smearing of 0.05 eV.", "The remaining notes are on the crystal's structure and ground state.", "The magnetic order is undecided, since the lowest states are too close to rank with confidence.", "The gap depends on the order: in r²SCAN+U and on the same k-points, another state, with a net moment of 1.0 μB per formula unit, has a gap that is 0.19 eV narrower."]}, "run_times": {"this_calculation": ["r²SCAN single point with force-theorem magnetic anisotropy, stopped by an error (14 atoms, 75 k-points, spin-polarised): 45 s on 16 vCPUs (AMD EPYC).", "r²SCAN single point (14 atoms, 75 k-points, spin-polarised): 18 s on 16 vCPUs (AMD EPYC).", "pymatgen, Ewald sums of magnetic dipoles: 1 s on 4 vCPUs (Intel Xeon).", "Together these used 17 vCPU-minutes."]}}